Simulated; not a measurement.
{"formula": "Ag3SbBr2F6", "space_group": "C2/m", "property": "Mössbauer parameters", "of": {"nucleus": "121Sb"}, "method": {"name": "r²SCAN", "program": "dft", "known_error": "In our tests its isomer shifts missed 16 measured ones by 0.5 mm/s on average, and its quadrupole couplings missed 83 measured ones of various elements, three of them Sb's, by 10% in the median."}, "notes": ["The parameters are for atoms at rest. Velocities are for the γ ray of 37.13 keV. The coupling is eQVzz, for the ground level's tabulated quadrupole moment Q of −543 mb (Stone, IAEA, INDC(NDS)-0833, 2021).", "The isomer shift is against InSb, from the density at the nucleus by a straight line that is fitted to the measured shifts of 16 sites. In our tests that line put InSb itself at +0.47 mm/s, and not at zero. How well it ranks similar crystals hasn't been tested.", "Spin–orbit coupling is left out, which can move the gradients at and beside Sb. In our tests it moved some heavy elements' by next to nothing, and Bi's in Bi₂Se₃ by over half.", "The remaining notes are on the crystal's structure and ground state.", "r²SCAN puts Cu's and Ag's filled d levels too high, so such a compound's gap is typically 1 to 2 eV too narrow, and can close."], "structure": {"cell": {"a": 13.752, "b": 7.054, "c": 4.722, "beta": 92.15}, "sites": [["Ag", "2a", 0, 0, 0], ["Ag", "4f", 0.25, 0.25, 0.5], ["Sb", "2d", 0, 0.5, 0.5], ["Br", "4i", 0.1865, 0, 0.1392], ["F", "4i", 0.3896, 0, 0.7284], ["F", "8j", 0.0602, 0.3072, 0.7266]], "relaxed_in": "r²SCAN", "starting_structure": "a calculated one from the Alexandria database"}, "values": {"sites": {"Sb": {"isomer_shift_mm_per_s": 9.61, "quadrupole_coupling_mm_per_s": -0.93, "Vzz_1e21_V_per_m2": 2.12, "asymmetry": 0.4, "Vzz_axis": "at 50° to its shortest bond (to F)"}}}, "ground_state": {"method": "r²SCAN", "program": "dft", "energy_above_hull_meV_per_atom": 2, "magnetic_order": "none"}, "notes_on_the_results": {"notes": ["By Löwdin's projections, Sb's valence shell holds 0.89 s and 1.47 p electrons, of which the p orbital along the axis of Vzz holds 0.48 electrons, and the two across it 0.50 each on average. These counts move charge from anions to cations, so they compare only between sites with like neighbours, and to about 0.03 electron. In our tests an imbalance of under 0.2 electron followed the gradient poorly. In a few test crystals an s electron was worth about −19 mm/s of shift, and a p electron +1."]}, "run_times": {"this_property": ["r²SCAN single point with electric field gradients (12 atoms, 192 k-points): 31 s on 4 vCPUs (Intel Xeon).", "r²SCAN single point (12 atoms, 192 k-points): 44 s on 4 vCPUs (Intel Xeon).", "Together these used 5.0 vCPU-minutes."]}}